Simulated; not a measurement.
{"formula": "Sr2RhBiN", "space_group": "P4/mmm", "property": "plasma frequency and Fermi velocity", "method": {"name": "r²SCAN+rVV10", "program": "The DFT code and BoltzTraP2 26.3.1", "known_error": "In our tests on 28 metals, its plasma frequencies missed the measured ones by 13% in the median and were mostly too high, most of all in the magnets Fe and FeSn, at 1.7 and 2.6 times the measured."}, "notes": ["BoltzTraP2 interpolated the bands from 992 irreducible k-points. The sums over the Fermi surface are at 300 K, without spin–orbit coupling. The plasma frequency is Drude's, unscreened. All electrons are taken to have one mean free path λ, which isn't calculated. Correlations that make electrons heavier are left out.", "These are the figures of the magnetic order that is given, and can change much with that order."], "caution": "The crystal's structure or ground state is in some doubt; see the notes after the results.", "structure": {"cell": {"a": 5.687, "c": 3.75}, "sites": [["Sr", "2e", 0, 0.5, 0.5], ["Rh", "1a", 0, 0, 0], ["Bi", "1c", 0.5, 0.5, 0], ["N", "1b", 0, 0, 0.5]], "relaxed_in": "r²SCAN+rVV10", "starting_structure": "a calculated one from the Alexandria database"}, "values": {"plasma_frequency_eV": 3.72, "rms_fermi_velocity_1e5_m_per_s": 4.89, "resistivity_times_mean_free_path_1e-16_ohm_m2": 20.5, "lowest_plasma_frequency_eV": 2.75, "highest_plasma_frequency_eV": 5.13, "resistivity_times_mean_free_path_along_best_axis_1e-16_ohm_m2": 11.8, "resistivity_times_mean_free_path_along_worst_axis_1e-16_ohm_m2": 32.4}, "ground_state": {"method": "r²SCAN+rVV10", "program": "dft", "energy_above_hull_meV_per_atom": 69, "magnetic_order": "antiferromagnetic", "kind_of_order_is_decided_in_this_method": false}, "notes_on_the_results": {"notes": ["The plasma frequency is 2.75 eV in the ab plane and 5.13 along c, with a root mean square of 3.72. On their own k-mesh, these sums have 0.54 states per eV and atom at the Fermi level.", "The resistivity times λ is 32.4 × 10⁻¹⁶ Ω m² in the ab plane and 11.8 along c, with a harmonic mean of 20.5.", "The remaining notes are on the crystal's structure and ground state.", "The magnetic order is undecided, since the lowest states are too close to rank with confidence. Only some starts reach its moments, and DFT often gives such a metal moments that the real one lacks, so this one's may not be real."]}, "run_times": {"this_property": ["r²SCAN+rVV10 single point with band energies, 8 runs (10 atoms, 512 k-points, spin-polarised): from 24 s (bands at 156 k-points) to 54 s (bands at 496 k-points) on 16 vCPUs, summing to 5.1 min.", "BoltzTraP2, band interpolation and Boltzmann transport, 4 runs (10 atoms, 12 bands): from 12 s (156 irreducible k-points) to 23 s (992 irreducible k-points) on 4 vCPUs (AMD EPYC), summing to 62 s.", "Together these used 85 vCPU-minutes."]}}